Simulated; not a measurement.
{"formula": "CuCoAlO4", "space_group": "P4_122", "property": "magnetic ground state among collinear orders", "method": {"name": "r²SCAN+U (U = 3 eV on Cu and 2.3 eV on Co)", "program": "dft", "known_error": "On oxides and halides with a U in our tests, it told rightly whether a magnet has a net moment or is an antiferromagnet in 158 of 184, missed measured ordered moments by 0.3 μB on average, and gave an order to 10 of 11 that really have none. Its competing phases and elements may have used one too. Put on one zero, their energies agreed within 0.13 meV per atom in nine of ten, but about one magnetic run in fifty ended in another state."}, "notes": ["The moments are spins alone, and a site's is that within a sphere whose radius is about 0.4 of its atom's shortest bond.", "A label such as O1 counts that element's sites, in the structure's order.", "In our tests on ten oxides and oxychlorides of divalent Cu, the gap in r²SCAN with a U missed measured ones by 0.4 eV on average, and was from 1.0 too narrow to 0.4 too wide.", "Where Cu is beyond divalent, the gap and the moments can be false: r²SCAN with a U gave both to LaCuO₃, whose films are paramagnetic metals (Wang et al., arXiv:2504.07369, 2025)."], "caution": "Some of these results are doubtful; see the notes after them.", "values": {"magnetic_order": "antiferromagnetic", "kind_of_order_is_decided_in_this_method": false, "net_moment_μB_per_formula_unit": 0.0, "site_moments_μB": {"Cu": [0.95, -0.95], "Co": [2.43, -2.43], "O1": [0.24, -0.24], "O2": [0.18, -0.18, 0.1, -0.1]}, "list_of_orders": [{"order": "the ground state's order (spins opposed in none of the Cu–Cu pairs at 2.92 Å, 3/4 of the Co–Cu pairs at 3.38 Å and all at 3.41 Å)", "energy_meV_per_magnetic_atom": -38}, {"order": "Co opposed to Cu (spins opposed in none of the Cu–Cu pairs at 2.92 Å, all of the Co–Cu pairs at 3.38 Å and all at 3.41 Å)", "energy_meV_per_magnetic_atom": -37}, {"order": "spins opposed in none of the Cu–Cu pairs at 2.92 Å, half of the Co–Cu pairs at 3.38 Å and all at 3.41 Å", "energy_meV_per_magnetic_atom": -36}, {"order": "spins opposed in all of the Cu–Cu pairs at 2.92 Å, half of the Co–Cu pairs at 3.38 Å and half at 3.41 Å", "energy_meV_per_magnetic_atom": -7.4}, {"order": "parallel spins", "energy_meV_per_magnetic_atom": 0}]}, "structure": {"cell": {"a": 5.794, "c": 8.164}, "sites": [["Cu", "4a", 0, 0.2548, 0], ["Co", "4c", 0.2485, 0.2485, 0.375], ["Al", "4b", 0.5, 0.2546, 0], ["O", "8d", 0.0303, 0.2607, 0.7568], ["O", "8d", 0.261, 0.4802, 0.983]], "relaxed_in": "r²SCAN+U (U = 3 eV on Cu and 2.3 eV on Co)", "starting_structure": "a calculated one from the Open Quantum Materials Database"}, "ground_state": {"method": "r²SCAN+U", "program": "dft", "energy_above_hull_meV_per_atom": 52}, "notes_on_the_results": {"notes": ["By their coarse meshes of k-points, the list's energies can be several meV off.", "The magnetic order is undecided, since the lowest states are too close to rank with confidence. One of them has a net moment of 1.0 μB per formula unit, and the values are for another. Spins are parallel out to 2.92 Å, and opposed in 3/4 of the Co–Cu pairs at 3.38 Å and in all at 3.41 Å.", "This is the lowest state found from 33 collinear starts. The list's distances and energies, per Cu or Co atom, are from rougher runs with fewer k-points, on the structure relaxed from parallel spins. With the two compared states relaxed and with the full k-points, this state lies 40 meV per Cu or Co atom below parallel spins. The gap depends on the order: in r²SCAN+U and on the same k-points, another state, with a net moment of 1.0 μB per formula unit, has a gap that is 0.22 eV narrower. The list leaves out further states, from −30 up.", "The electrons with a U may settle in several states, and this is the lowest that a search found in this cell."]}}